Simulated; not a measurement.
{"formula": "ZrPtSn", "space_group": "F-43m", "property": "orbital make-up of the electronic states", "method": {"name": "r²SCAN, with Löwdin's projections of the states", "program": "our DFT code", "known_error": "In our tests on 61 crystals, our DFT code and VASP agreed within 0.05 eV on a centre and 1 point on a share nine times in ten, but another choice of orbitals often changes a share by 10 to 60% of itself, and typically moves a centre by 0.1 eV, or by 0.3 for an early metal's d and 0.7 for a metal's p."}, "notes": ["Our DFT code projects the states on free atoms' orbitals, made orthogonal by Löwdin's method, and our own script averages over energy, so counts and shares are approximate.", "A shell's centre is the mean energy of the middle 80% of its filled states, over all its element's atoms, and its marks are the means around their 10% and 90% points. Its count includes its share of the bonds, so a formally empty shell has one too.", "Energies are from the valence-band top, and states are counted down to −12 eV, or −17 for Zr 4d, Sn 5s and Sn 5p. A shell may have gaps between its marks, so its centre is a mean and needn't be a level. Weight in a distant band can pull a mark far out, and the centre too.", "The shares of the highest filled and the lowest empty state are means over any states that are degenerate with them. Those within 0.3 eV can differ, since a flatter band nearby can outweigh that state.", "The rest of the states lies in shells that aren't named, such as most elements' outer s, or in no orbital, as between the atoms. Most metals' empty p shells aren't projected on, so their neighbours' counts and shares take in part of that weight.", "These states are calculated without spin–orbit coupling, which would split Pt 5d and Sn 5p.", "The remaining notes are on the crystal's structure and ground state.", "In an intermetallic compound, boride, carbide or silicide of a transition metal, the gap in r²SCAN can be too wide as well as too narrow.", "With spin–orbit coupling a gap in r²SCAN is usually too narrow, so it needn't be nearer the real one than the gap without."], "values": {"filled_shells": {"Zr 4d": {"electrons_per_atom": 3.0, "centre_eV": -2.18, "lower_mark_eV": -5.6, "upper_mark_eV": -0.4}, "Pt 5d": {"electrons_per_atom": 8.9, "centre_eV": -3.83, "lower_mark_eV": -4.8, "upper_mark_eV": -2.5}, "Sn 5s": {"electrons_per_atom": 1.4, "centre_eV": -7.59, "lower_mark_eV": -8.9, "upper_mark_eV": -2.7}, "Sn 5p": {"electrons_per_atom": 3.0, "centre_eV": -2.63, "lower_mark_eV": -5.2, "upper_mark_eV": -0.6}}, "shares_within_0.3_eV_of_the_valence_band_top_percent": {"Zr 4d": 77, "Sn 5p": 14, "Pt 5d": 2, "the rest": 6}, "shares_within_0.3_eV_of_the_conduction_band_bottom_percent": {"Zr 4d": 51, "Pt 5d": 24, "Sn 5p": 22, "the rest": 3}, "shares_of_the_highest_filled_state_percent": {"Zr 4d": 87, "Sn 5p": 5, "Pt 5d": 1, "the rest": 7}, "shares_of_the_lowest_empty_state_percent": {"Zr 4d": 49, "Pt 5d": 27, "Sn 5p": 22, "the rest": 2}}, "structure": {"cell": {"a": 6.378}, "sites": [["Zr", "4a", 0, 0, 0], ["Pt", "4c", 0.25, 0.25, 0.25], ["Sn", "4b", 0.5, 0.5, 0.5]], "relaxed_in": "r²SCAN", "starting_structure": "a calculated one from the Materials Project"}, "ground_state": {"method": "r²SCAN", "program": "our DFT code", "energy_above_hull_meV_per_atom": 0, "magnetic_order": "none"}, "run_times": {"this_property": ["Our DFT code, r²SCAN single point with density of states (3 atoms, 7×7×7 k-mesh, 15×15×15 k-mesh for the density of states): 13 s on 4 vCPUs (AMD EPYC)."]}}